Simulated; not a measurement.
{"formula": "Ca2MgTeO6", "space_group": "C2/m", "property": "spin–orbit splittings at the band edges", "method": {"name": "r²SCAN with spin–orbit coupling", "program": "dft", "known_error": "In our tests on 11 semiconductors with no atom heavier than tellurium, r²SCAN's split-off energies were typically 5% under the measured ones (in Carrier and Wei, arXiv:cond-mat/0403409), while its gaps are usually too narrow, and its spin splittings have had only one test against measurement (Sakano et al., arXiv:1205.3005)."}, "notes": ["The bands, and so the gap, were made self-consistent with spin–orbit coupling, with no atom moved.", "The crystal has an inversion, which with time reversal keeps every level twofold, so no band's spins are split.", "Coordinates of k are in the reciprocal axes of the conventional cell.", "The remaining notes are on the crystal's structure and ground state.", "The gap in r²SCAN is typically 20 to 30% too narrow, by our tests."], "structure": {"cell": {"a": 9.478, "b": 5.489, "c": 5.502, "beta": 125.11}, "sites": [["Ca", "4i", 0.249, 0, 0.7338], ["Mg", "2a", 0, 0, 0], ["Te", "2d", 0, 0.5, 0.5], ["O", "4i", 0.2618, 0, 0.1683], ["O", "8j", 0.0517, 0.2562, 0.3126]], "relaxed_in": "r²SCAN", "starting_structure": "a calculated one, made by putting other elements into a structure from the Materials Project or the Crystallography Open Database and relaxing it with the learned potential PET-OMat"}, "values": {"r²SCAN_gap_without_the_coupling_eV": 3.96, "r²SCAN_gap_with_the_coupling_eV": 3.97, "valence_top_at": "zone-boundary point k = (1, 0, 0)", "conduction_bottom_at": "Γ", "valence_spin_splitting_meV": 0, "valence_spin_splitting_coefficient_α_eV_Å": 0, "conduction_spin_splitting_meV": 0, "conduction_spin_splitting_coefficient_α_eV_Å": 0}, "ground_state": {"method": "r²SCAN", "program": "dft", "energy_above_hull_meV_per_atom": 19, "magnetic_order": "none"}, "notes_on_the_results": {"notes": ["Without the coupling, neither edge is a threefold level that lies clear of the other bands, so no split-off energy is given.", "The remaining notes are on the crystal's structure and ground state.", "The crystal lies 19 meV per atom above another structure of this formula, one from Alexandria in space group P2_1/c."]}, "run_times": {"this_property": ["r²SCAN+SOC single point with band energies (10 atoms, 72 k-points, with a search for the band edges over many further k-points): 11 s on 16 vCPUs (AMD EPYC)."]}}